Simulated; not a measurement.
{"formula": "La2Ag2Sn3", "space_group": "Cmcm", "property": "Bader charges", "method": {"name": "r²SCAN, with Bader's analysis of the density", "program": "our DFT code", "known_error": "In our tests on over 100 crystals, our DFT code's and VASP's mean charges of an element differed by 0.01 e in the median, and by about 0.3 e at most, in perchlorates, where our DFT code's match a calculation with all the electrons."}, "notes": ["Sites are numbered by element in the order of the structure's list, and are given only where an element's atoms differ by 0.05 e or more.", "A Bader charge is not an oxidation state: in a salt it's usually smaller, and in an alloy it also counts how the atoms share the space.", "Our own script averages the atoms' charges, and gives any maximum of the density on a bond between two like atoms of a non-metal or metalloid to those atoms.", "Electrons between the atoms, as in an electride, count as an atom's unless the density has a maximum there.", "The values leave out spin–orbit coupling."], "values": {"mean_charges_e": {"La": 1.44, "Ag": -0.41, "Sn": -0.69}, "charges_of_unlike_sites_e": {"La1": 1.41, "La2": 1.47, "Sn1": -0.37, "Sn2": -0.85}, "mean_basin_volumes_Å3": {"La": 24.9, "Ag": 22.0, "Sn": 30.4}}, "structure": {"cell": {"a": 4.799, "b": 20.461, "c": 7.526}, "sites": [["La", "4c", 0, 0.0496, 0.25], ["La", "4c", 0, 0.8415, 0.25], ["Ag", "8f", 0, 0.3056, 0.5573], ["Sn", "4c", 0, 0.2201, 0.25], ["Sn", "8f", 0, 0.4344, 0.0594]], "relaxed_in": "r²SCAN", "starting_structure": "a calculated one from the Alexandria database"}, "ground_state": {"method": "r²SCAN", "program": "our DFT code", "energy_above_hull_meV_per_atom": 9, "magnetic_order": "none"}, "run_times": {"this_property": ["Our DFT code, r²SCAN single point with Bader charges (14 atoms, 288 k-points): 23 s on 16 vCPUs (AMD EPYC)."]}}